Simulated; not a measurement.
{"formula": "TiCu4ZnGa2", "space_group": "P4/mmm", "property": "orbital make-up of the electronic states", "method": {"name": "r²SCAN, with Löwdin's projections of the states", "program": "our DFT code", "known_error": "In our tests on 61 crystals, our DFT code and VASP agreed within 0.05 eV on a centre and 1 point on a share nine times in ten, but another choice of orbitals often changes a share by 10 to 60% of itself, and typically moves a centre by 0.1 eV, or by 0.3 for an early metal's d and 0.7 for a metal's p."}, "notes": ["Our DFT code projects the states on free atoms' orbitals, made orthogonal by Löwdin's method, and our own script averages over energy, so counts and shares are approximate.", "A shell's centre is the mean energy of the middle 80% of its filled states, over all its element's atoms, and its marks are the means around their 10% and 90% points. Its count includes its share of the bonds, so a formally empty shell has one too.", "In our tests against measurement (in arXiv:1505.05245 and arXiv:2007.11150), r²SCAN put the d states of Zn and Cd 1.6 to 3.2 eV too high.", "Energies are from the Fermi level, and states are counted down to −12 eV, or −17 for Ti 3d, Zn 3d, Ga 4s and Ga 4p. A shell may have gaps between its marks, so its centre is a mean and needn't be a level. Weight in a distant band can pull a mark far out, and the centre too.", "Densities of states are of both spins, and are converged to about 5%, except beside narrow peaks and in dips. Those at the Fermi level are averaged over about 0.1 eV, so beside a steep edge they take in its tail.", "The rest of the states lies in shells that aren't named, such as most elements' outer s, or in no orbital, as between the atoms. Most metals' empty p shells aren't projected on, so their neighbours' counts and shares take in part of that weight."], "structure": {"cell": {"a": 3.968, "c": 6.665}, "sites": [["Ti", "1a", 0, 0, 0], ["Cu", "4i", 0, 0.5, 0.2614], ["Zn", "1d", 0.5, 0.5, 0.5], ["Ga", "1b", 0, 0, 0.5], ["Ga", "1c", 0.5, 0.5, 0]], "relaxed_in": "r²SCAN", "starting_structure": "a calculated one from the Open Quantum Materials Database"}, "values": {"filled_shells": {"Ti 3d": {"electrons_per_atom": 3.0, "centre_eV": -1.85, "lower_mark_eV": -5.1, "upper_mark_eV": -0.2}, "Cu 3d": {"electrons_per_atom": 9.7, "centre_eV": -3.65, "lower_mark_eV": -4.7, "upper_mark_eV": -2.6}, "Zn 3d": {"electrons_per_atom": 10.0, "centre_eV": -8.03, "lower_mark_eV": -8.3, "upper_mark_eV": -7.3}, "Ga 4s": {"electrons_per_atom": 1.3, "centre_eV": -7.37, "lower_mark_eV": -9.9, "upper_mark_eV": -2.3}, "Ga 4p": {"electrons_per_atom": 3.1, "centre_eV": -3.69, "lower_mark_eV": -7.4, "upper_mark_eV": -0.9}}, "states_at_the_fermi_level_per_eV_per_atom": 0.32, "mean_states_per_eV_per_atom_in_ranges_from_the_fermi_level": {"−1.5 to 0 eV": 0.42, "−0.3 to 0 eV": 0.33, "0 to 0.3 eV": 0.36, "0 to 1.5 eV": 0.42}, "shares_at_the_fermi_level_percent": {"Ti 3d": 50, "Ga 4p": 16, "Cu 3d": 14, "Ga 4s": 2, "the rest": 17}, "states_at_the_fermi_level_per_eV_per_atom_of_its_element": {"Ti 3d": 1.3, "Cu 3d": 0.092, "Zn 3d": 0.007, "Ga 4s": 0.028, "Ga 4p": 0.21}}, "ground_state": {"method": "r²SCAN", "program": "our DFT code", "energy_above_hull_meV_per_atom": 72, "magnetic_order": "none"}, "notes_on_the_results": {"notes": ["Within 1.5 eV of the Fermi level the density of states, per eV and atom and averaged over about 0.1 eV, is highest (0.76) at +1.30 eV. Within 1.5 eV of the Fermi level it is lowest (0.27) at +0.45 eV."]}, "run_times": {"this_property": ["Our DFT code, r²SCAN single point with density of states (8 atoms, 486 k-points, 2,890-point k-mesh for the density of states): 15 s on 16 vCPUs (Intel Xeon)."]}}